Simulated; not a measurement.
{"formula": "Sr3Ca2(PO4)3F", "space_group": "P1", "property": "surface energy and band edges", "of": {"face": "(1 0 0)", "terminations": ["Ca (out of SrCa), with 2 O at 0.55 Å beneath it as cut", "Sr (out of SrCa), with 3 O at 0.48 Å and F at 1.40 Å beneath it as cut"]}, "method": {"name": "r²SCAN on a slab", "program": "dft"}, "notes": ["The cut shares one plane's atoms unevenly between the two sides, and a face that ends in a whole plane can have very different values.", "The cut breaks 8.8 Sr–O (2.47 to 2.61 Å) and 6.3 Ca–O (2.35 to 2.45 Å) bonds per nm², for the two new faces together.", "The slab's two sides differ, so its energy and stress are their means, and any pair of numbers is in the order of the terminations.", "The slab is bare and stoichiometric. A learned potential (PET-OMat) chose its cut.", "The remaining notes are on the crystal's structure and ground state.", "The gap in r²SCAN is typically 20 to 30% too narrow, by our tests."], "caution": "Some of these results are doubtful; see the notes after them.", "values": {"mean_surface_energy_J_per_m2": null, "ionisation_energy_eV": null, "electron_affinity_eV": null}, "structure": {"cell": {"a": 7.127, "b": 9.553, "c": 9.577, "alpha": 119.84, "beta": 90.12, "gamma": 90.12}, "sites": [["Sr", "1a", 0, 0, 0], ["Sr", "1a", -0.002, 0.7781, 0.2656], ["Sr", "1a", 0.2501, 0.3508, 0.92], ["Sr", "1a", 0.4962, 0.0334, 0.4917], ["Sr", "1a", 0.7506, 0.6848, 0.5826], ["Sr", "1a", 1.0061, 0.2757, 0.4914], ["Ca", "1a", 0.2522, 0.6954, 0.5829], ["Ca", "1a", 0.5054, 0.2616, 0.2432], ["Ca", "1a", 0.5008, 0.7635, 0.994], ["Ca", "1a", 0.7469, 0.3535, 0.9189], ["P", "1a", -0.0004, 0.0522, 0.6542], ["P", "1a", 0.005, 0.6193, 0.8806], ["P", "1a", 0.0064, 0.3863, 0.2226], ["P", "1a", 0.5064, 0.4157, 0.6178], ["P", "1a", 0.504, 0.9861, 0.8508], ["P", "1a", 0.5019, 0.6465, 0.2801], ["O", "1a", 0.0198, 0.6769, 0.7566], ["O", "1a", 0.0149, 0.869, 0.5892], ["O", "1a", 0.0248, 0.5103, 0.4036], ["O", "1a", 0.1804, 0.1174, 0.6188], ["O", "1a", 0.1857, 0.2828, 0.1603], ["O", "1a", 0.1832, 0.6658, 0.9867], ["O", "1a", 0.3284, 0.7566, 0.33], ["O", "1a", 0.3489, 0.3248, 0.4947], ["O", "1a", 0.3318, 0.9356, 0.9125], ["O", "1a", 0.4872, 0.9054, 0.6659], ["O", "1a", 0.471, 0.5995, 0.7086], ["O", "1a", 0.4881, 0.5436, 0.3636], ["O", "1a", 0.519, 0.1717, 0.9325], ["O", "1a", 0.5203, 0.3526, 0.7376], ["O", "1a", 0.5144, 0.5408, 0.0955], ["O", "1a", 0.6864, 0.3828, 0.5182], ["O", "1a", 0.6777, 0.9141, 0.8879], ["O", "1a", 0.6766, 0.7552, 0.3469], ["O", "1a", 0.8352, 0.0873, 0.572], ["O", "1a", 0.8383, 0.2729, 0.1941], ["O", "1a", 0.8341, 0.6983, 0.9914], ["O", "1a", 0.9708, 0.1429, 0.8384], ["O", "1a", 0.9821, 0.434, 0.7945], ["O", "1a", 0.9772, 0.4742, 0.1255], ["F", "1a", 0.0531, 0.0189, 0.256], ["F", "1a", 0.5343, 0.0112, 0.2254]], "relaxed_in": "r²SCAN", "starting_structure": "a calculated one from the Materials Project", "slab": {"atoms": 126, "thickness_A": 21.4, "surface_cell": {"a": 9.55, "b": 9.58, "gamma": 119.8}}}, "ground_state": {"method": "r²SCAN", "program": "dft", "energy_above_hull_meV_per_atom": 4, "magnetic_order": "none"}, "notes_on_the_results": {"notes": ["As cut, the slab has an electric field inside, from a polar cut or from charge that passes between its sides, and it wasn't relaxed. Another termination of this face needn't have one. Such a field tilts a slab's levels, and makes its energy depend on its thickness. So its figures are unreliable, and none is given as a value."], "on_the_method": {"known_error": "None applies, since it gives no value."}}, "run_times": {"this_property": ["The learned potential PET-OMat, first guess at the structure, which DFT may not use (42 atoms): 21 s on 4 vCPUs (AMD EPYC).", "The learned potential PET-OMat, screening and relaxations of candidate slabs, 6 runs (at most 128 atoms): from 2.7 min (1 face) to 11 min (12 faces) on 16 vCPUs (AMD EPYC), summing to 28 min.", "r²SCAN single point, 12 runs: from 25 s (42 atoms, 3×3×3 k-mesh) to 3.0 min (126 atoms, 9 k-points, cell with vacuum) on 16 vCPUs, summing to 15 min.", "r²SCAN single point with band energies, 2 runs (42 atoms, bands at 1 k-point): 16 s (12 k-points) and 19 s (18 k-points) on 16 vCPUs (Intel Xeon).", "HSE06 single point (42 atoms, 12 k-points): 27 s on 16 vCPUs (AMD EPYC).", "Together these used 12 vCPU-hours.", "These runs were for 6 cuts of its faces together."]}}